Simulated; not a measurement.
{"formula": "Y4N2S3", "space_group": "Pnnm", "property": "point defect", "of": {"defect": "N vacancy"}, "method": {"name": "HSE06 supercell at one k-point, with the atoms held where r²SCAN left them after a search in PBEsol, and corrected for its size", "program": "VASP 6.6.1, with our DFT code for the band gap and the permittivities, and pydefect 0.10.1 for the correction", "known_error": "Seven anion vacancies' levels were 0.5 eV from measured ones on average."}, "notes": ["Charges from +3 to +1 were calculated, in a supercell of 72 atoms whose images lie 10.1 Å apart. There, at one mean-value k-point, away from Γ, VASP relaxed six defect structures with PBEsol, and then, with r²SCAN, the best at each charge that the defect held. A relaxation stops, often at its first step in the second functional, once it is predicted to gain under 4 meV more in the first or 8 meV in the second, and that gain is counted. One that runs out of steps may have up to 50 meV left. The size correction (after Kumagai and Oba) uses a static permittivity of 14.9 to 16.5 by axis.", "Each charge's spin was chosen at a k-point that splits degenerate levels, and in PBEsol unless another came close there, so a higher one may be the true one.", "The remaining notes are on the crystal's structure and ground state.", "The gap in r²SCAN is typically 20 to 30% too narrow, by our tests."], "caution": "Some of these results are doubtful; see the notes after them.", "values": {"host_band_gap_eV": 2.13, "stable_charges": [3, 2, 1, 0], "further_charges_may_be_stable": true, "transition_levels": [{"charges": "+3/+2", "above_valence_band_eV": 1.26, "below_conduction_band_eV": 0.86}, {"charges": "+2/+1", "above_valence_band_eV": null, "below_conduction_band_eV": null}, {"charges": "+1/0", "above_valence_band_eV": null, "below_conduction_band_eV": null}]}, "structure": {"cell": {"a": 6.567, "b": 14.654, "c": 3.807}, "sites": [["Y", "4g", 0.213, 0.4366, 0], ["Y", "4g", 0.2849, 0.1552, 0], ["N", "4g", 0.1231, 0.5835, 0], ["S", "2a", 0, 0, 0], ["S", "4g", 0.2974, 0.7972, 0]], "relaxed_in": "r²SCAN", "starting_structure": "a calculated one from the Materials Project"}, "ground_state": {"method": "r²SCAN", "program": "our DFT code", "energy_above_hull_meV_per_atom": 42, "magnetic_order": "none"}, "notes_on_the_results": {"notes": ["VASP then ran HSE06 on three of the defect's structures and on the perfect cell, with the atoms held. Those are the states that were stable in r²SCAN or might become so, and the hybrid hasn't tested any other charge. The valence-band top is the perfect cell's highest level, moved by r²SCAN's step from its k-point to the true top, and the gap of 2.1 eV is HSE06's by our DFT code.", "A carrier is widely spread in the hybrid. In so small a cell its exchange with itself and the size correction then make its level too deep, so that isn't settled.", "As the Fermi level rises through the gap, the defect's charge goes from +3 to +2, then +1, then 0. (+3/+2) lies 1.26 eV above the valence-band top and 0.86 eV below the conduction-band bottom. (+2/+1) isn't settled, and came out 1.87 eV above the valence-band top and 0.25 eV below the conduction-band bottom. (+1/0) isn't settled: at a charge of 0, a further electron may well be held like the one before it, but this method can't show by how much. It isn't known whether the defect can turn negative.", "Counting from the valence-band top, the study from r²SCAN's energies, in the same gap, has (+3/+2) at 1.25 eV; (+2/+1) at 2.04 eV; (+1/0) not settled.", "At a charge of +3, its 4 nearest Y (at first 2.23 to 2.26 Å away) move about 0.35 Å outwards. At a charge of +2, with one unpaired electron and 82% of the atoms' spin on four Y, its 4 nearest Y (at first 2.23 to 2.26 Å away) move about 0.25 Å outwards. At a charge of +1, with two unpaired electrons and 48% of the atoms' spin on four Y, its 4 nearest Y (at first 2.23 to 2.26 Å away) move about 0.2 Å outwards.", "At a charge of +1 a carrier has a wide orbital, which in so small a cell gains up to 0.09 eV too much by exchange with itself, so it may be bound that much less.", "The remaining notes are on the crystal's structure and ground state.", "The crystal lies 42 meV per atom above another structure of this formula, one from the Materials Project in space group C2/m."]}, "run_times": {"this_property": ["Our DFT code, r²SCAN single point (18 atoms, 24 k-points): 20 s on 4 vCPUs (Intel Xeon).", "Our DFT code, HSE06 single point with band energies (18 atoms, 40 k-points, bands at 3 k-points): 3.3 min on 16 vCPUs (Intel Xeon).", "Our DFT code, r²SCAN single point with band energies (18 atoms, 64 k-points, bands at 4 k-points): 29 s on 4 vCPUs (Intel Xeon).", "Our DFT code, r²SCAN DFPT Γ-point phonons, permittivity and Born charges with their ground state (18 atoms, 40 k-points, further k-points of its own for the field's response): 53 s on 16 vCPUs (Intel Xeon).", "pydefect, finite-size charge corrections, 12 runs: 2 to 4 s each on 4 vCPUs (AMD EPYC), summing to 36 s.", "Its runs, timed or not, include those on the perfect crystal, and the semilocal search for the defect's structures."]}}